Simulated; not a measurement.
{"formula": "Ca2Pt4Si3As", "space_group": "P-4m2", "property": "Bader charges", "method": {"name": "r²SCAN, with Bader's analysis of the density", "program": "our DFT code", "known_error": "In our tests on over 100 crystals, our DFT code's and VASP's mean charges of an element differed by 0.01 e in the median, and by about 0.3 e at most, in perchlorates, where our DFT code's match a calculation with all the electrons."}, "notes": ["Sites are numbered by element in the order of the structure's list, and are given only where an element's atoms differ by 0.05 e or more.", "A Bader charge is not an oxidation state: in a salt it's usually smaller, and in an alloy it also counts how the atoms share the space.", "Our own script averages the atoms' charges, and gives any maximum of the density on a bond between two like atoms of a non-metal or metalloid to those atoms.", "Electrons between the atoms, as in an electride, count as an atom's unless the density has a maximum there.", "The values leave out spin–orbit coupling."], "structure": {"cell": {"a": 4.294, "c": 9.727}, "sites": [["Ca", "2g", 0, 0.5, 0.2532], ["Pt", "1a", 0, 0, 0], ["Pt", "1b", 0.5, 0.5, 0], ["Pt", "2g", 0, 0.5, 0.6306], ["Si", "1c", 0.5, 0.5, 0.5], ["Si", "2g", 0, 0.5, 0.876], ["As", "1d", 0, 0, 0.5]], "relaxed_in": "r²SCAN", "starting_structure": "a calculated one from the Alexandria database"}, "values": {"mean_charges_e": {"Ca": 1.45, "Pt": -1.39, "Si": 0.89, "As": 0.01}, "charges_of_unlike_sites_e": {"Pt1": -1.32, "Pt2": -1.31, "Pt3": -1.47, "Si1": 0.69, "Si2": 0.99}, "mean_basin_volumes_Å3": {"Ca": 13.1, "Pt": 24.3, "Si": 12.9, "As": 17.2}}, "ground_state": {"method": "r²SCAN", "program": "our DFT code", "energy_above_hull_meV_per_atom": 62, "magnetic_order": "none"}, "run_times": {"this_property": ["Our DFT code, r²SCAN single point with Bader charges (10 atoms, 486 k-points): 46 s on 4 vCPUs (AMD EPYC)."]}}